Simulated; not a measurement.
{"formula": "C18H16N2S2", "space_group": "P2_1/c", "property": "effective masses", "method": {"name": "r²SCAN+rVV10 without spin–orbit coupling or phonons, as the bare bands' conductivity masses, averaged over each edge's carriers at 300 K", "program": "The DFT code and BoltzTraP2 26.3.1"}, "notes": ["A carrier's mass is the harmonic mean over directions.", "The distance to the next band is the least at one k-point, among the states within 0.1 eV of the edge.", "Coordinates of k are in the reciprocal axes of the conventional cell.", "The remaining notes are on the crystal's structure and ground state.", "In a crystal of molecules, the gap in r²SCAN+rVV10 was typically 35 to 45% narrower than by G₀W₀ in our tests."], "values": {"electron_mass_mₑ": 4.3, "electron_masses_by_direction_mₑ": {"along b": 2.2, "at 3° from a": 5.5, "at 3° from the normal to the ab plane": 13}, "electron_density_of_states_mass_mₑ": 5.7, "effective_density_of_conduction_states_at_300_K_per_cm3": 3.4e+20, "conduction_bottom_at": "near k = (0, 0.42, 0)", "distance_to_the_next_conduction_band_eV": 0.0, "hole_mass_mₑ": 6.3, "hole_masses_by_direction_mₑ": {"along b": 3.9, "along a": 5.2, "normal to the ab plane": 36}, "hole_density_of_states_mass_mₑ": 6.8, "effective_density_of_valence_states_at_300_K_per_cm3": 4.4e+20, "valence_top_at": "zone-boundary point k = (0.5, 0.5, 0)", "distance_to_the_next_valence_band_eV": 0.0}, "structure": {"cell": {"a": 6.984, "b": 6.022, "c": 17.386, "beta": 93.03}, "sites": [["C", "4e", 0.0193, 0.1291, 0.3543], ["C", "4e", 0.092, 0.5836, 0.869], ["C", "4e", 0.1125, 0.2655, 0.3038], ["C", "4e", 0.259, 0.6444, 0.8331], ["C", "4e", 0.2531, 0.1673, 0.5642], ["C", "4e", 0.3419, 0.4939, 0.7845], ["C", "4e", 0.3784, 0.1595, 0.0307], ["C", "4e", 0.4244, 0.5351, 0.5711], ["C", "4e", 0.4549, 0.1921, 0.9591], ["H", "4e", 0.0563, 0.0692, 0.7919], ["H", "4e", 0.1051, 0.6914, 0.1182], ["H", "4e", 0.2494, 0.0173, 0.529], ["H", "4e", 0.3023, 0.1276, 0.6234], ["H", "4e", 0.3226, 0.693, 0.3425], ["H", "4e", 0.3669, 0.5619, 0.6272], ["H", "4e", 0.4192, 0.1581, 0.4269], ["H", "4e", 0.473, 0.5405, 0.7574], ["N", "4e", 0.2706, 0.2087, 0.2685], ["S", "4e", 0.0099, 0.2243, 0.07]], "relaxed_in": "r²SCAN+rVV10", "starting_structure": "a measured one from the Crystallography Open Database"}, "ground_state": {"method": "r²SCAN+rVV10", "program": "dft", "energy_above_hull_meV_per_atom": 191, "magnetic_order": "none"}, "notes_on_the_results": {"notes": ["Two bands meet at the valence top, to within 5 meV.", "The remaining notes are on the crystal's structure and ground state.", "Its volume ends 8% smaller than in the measured structure from which it began. The calculation leaves out thermal and zero-point expansion."], "on_the_method": {"known_error": "We have no test on crystals of molecules or on bands as narrow as its electrons' and holes', whose masses depend strongly on the functional, and whose real carriers often hop as small polarons."}}, "run_times": {"this_property": ["r²SCAN+rVV10 single point with band energies, 6 runs (76 atoms, 18 k-points): from 8 s (bands at 2 k-points) to 80 s (bands at 267 k-points) on 16 vCPUs, summing to 4.8 min.", "BoltzTraP2, band interpolation and Boltzmann transport (76 atoms, 10 bands, 451 irreducible k-points): 4 s on 4 vCPUs (AMD EPYC).", "Together these used 77 vCPU-minutes."]}}